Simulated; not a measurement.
{"formula": "Ti2FeNiSb2", "space_group": "R3m", "property": "Raman spectrum", "method": {"name": "harmonic modes at Γ, from force constants, Born charges and Raman tensors by perturbation theory in r²SCAN, with Placzek's formula for a powder's areas at 532 nm and 300 K, off resonance", "program": "The DFT code, with our own scripts for the modes, their symmetries and their areas", "known_error": "In our tests on 40 insulators, half of 110 measured Raman lines were met within 1.4%, and nine in ten within 7%; the line of largest area was the one that is measured strongest in 8 of 10 crystals (whose spectra we took from memory), and no efficiency was set against a measured one."}, "notes": ["Strongest means of largest area. Widths aren't calculated, and a narrow line may stand taller.", "Only a few kinds of bond are examined in naming a mode's motion, so it may also stretch others.", "Stability away from Γ wasn't calculated.", "The values leave out spin–orbit coupling."], "caution": "Some of these results are doubtful; see the notes after them.", "values": {"lines_allowed_by_symmetry": 10, "strongest_line_cm-1": 266, "strongest_line_percent_of_area": 21, "strongest_line_efficiency_1e-9_per_cm_per_sr": 3700, "total_efficiency_1e-9_per_cm_per_sr": 17000, "lines": [{"frequency_cm-1": 125, "symmetry": "E", "area_percent_of_strongest": "<1", "kinetic_energy_and_motion": "Sb 69%, Ni 15%"}, {"frequency_cm-1": 180, "symmetry": "A1", "area_percent_of_strongest": 16, "kinetic_energy_and_motion": "Sb 98%"}, {"frequency_cm-1": 205, "symmetry": "E", "area_percent_of_strongest": 6, "kinetic_energy_and_motion": "Ti 47%, Ni 28%, Sb 25%; stretches Ni–Sb"}, {"frequency_cm-1": 228, "symmetry": "A1", "area_percent_of_strongest": 42, "kinetic_energy_and_motion": "Sb 46%, Ti 27%, Ni 17%; stretches Ni–Sb"}, {"frequency_cm-1": 237, "symmetry": "E", "area_percent_of_strongest": 64, "kinetic_energy_and_motion": "Ti 64%, Sb 24%"}, {"frequency_cm-1": 238, "symmetry": "A1", "area_percent_of_strongest": 47, "kinetic_energy_and_motion": "Ni 63%, Ti 29%; stretches Ni–Sb"}, {"frequency_cm-1": 251, "symmetry": "E", "area_percent_of_strongest": 96, "kinetic_energy_and_motion": "Ti 50%, Ni 28%, Sb 17%"}, {"frequency_cm-1": 266, "symmetry": "A1", "area_percent_of_strongest": 100, "kinetic_energy_and_motion": "Ti 78%, Fe 17%"}, {"frequency_cm-1": 271, "symmetry": "E", "area_percent_of_strongest": 92, "kinetic_energy_and_motion": "Fe 70%; stretches Fe–Sb"}, {"frequency_cm-1": 295, "symmetry": "A1", "area_percent_of_strongest": 14, "kinetic_energy_and_motion": "Fe 52%, Ti 44%; stretches Fe–Sb"}], "optical_modes_by_where_symmetry_allows_them": {"Raman and infrared": "5A1 + 5E"}, "mean_electronic_permittivity": 20.36}, "structure": {"cell": {"a": 4.176, "c": 20.228}, "sites": [["Ti", "3a", 0, 0, 0], ["Ti", "3a", 0, 0, 0.4927], ["Fe", "3a", 0, 0, 0.1182], ["Ni", "3a", 0, 0, 0.6221], ["Sb", "3a", 0, 0, 0.2447], ["Sb", "3a", 0, 0, 0.7483]], "relaxed_in": "r²SCAN", "starting_structure": "a calculated one from the Materials Project"}, "ground_state": {"method": "r²SCAN", "program": "dft", "energy_above_hull_meV_per_atom": 0, "magnetic_order": "none"}, "notes_on_the_results": {"notes": ["The line at 251 cm⁻¹ is 96% as strong as the strongest, so a small error could make them change places.", "In the vibration at 266 cm⁻¹, with the largest move of an atom taken as 0.1 Å, the first-order changes of length include −0.01 to +0.14 Å for Ti–Fe (2.39 to 2.55 Å long, and changing most at 2.39), −0.04 to +0.01 Å for Fe–Sb (2.52 to 2.56 Å long, and changing most at 2.56), −0.02 to 0.00 Å for Ni–Sb (2.55 to 2.57 Å long) and −0.04 to +0.01 Å for Ti–Ni (2.57 to 2.62 Å long, and changing most at 2.57).", "For the three strongest lines, the sites with at least 15% of the kinetic energy are: Ti1 (77%) and Fe (17%) in the A1 line at 266 cm⁻¹; Ti1 (48%), Ni (28%) and Sb2 (16%) in the E line at 251 cm⁻¹; Fe (70%) in the E line at 271 cm⁻¹. An element's sites are numbered in the structure's order.", "With a least direct gap of only 1.25 eV in r²SCAN, the Raman strengths are rough, and in our test a gap of 1.2 eV gave ZnO the wrong strongest line. They grow fast as a gap narrows, so any error in the gap shows in them, and a laser of 2.33 eV that is near the real gap, or above it, gives other strengths, by resonance.", "Polar modes are given at their transverse frequencies, with only the Raman area that is scattered within about 15 cm⁻¹ of those. Their longitudinal and oblique waves scatter at other frequencies, up to 338 cm⁻¹, and are left out of the lines, the total and the shares.", "The remaining notes are on the crystal's structure and ground state.", "Without spin–orbit coupling, a narrow gap in r²SCAN of a compound of Sb, Te, Hg or Tl can be too wide as well as too narrow."]}, "run_times": {"this_property": ["r²SCAN DFPT Γ-point phonons, permittivity and Born charges with their ground state (6 atoms, 256 k-points, further k-points of its own for the field's response): 19 s on 16 vCPUs (AMD EPYC).", "r²SCAN DFPT Raman tensors and χ⁽²⁾ with their ground state (6 atoms, 6×6×6 k-mesh, 8×8×8 k-mesh for the density and further k-points of its own for the field's response): 85 s on 16 vCPUs (Intel Xeon).", "Together these used 28 vCPU-minutes."]}}